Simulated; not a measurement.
{"defect": "interstitial O", "place": "0.8 Å into the amorphous SiO₂ from interface 1, 4H-SiC(1-100) under SiO₂", "stack": "SiO₂ on 4H-SiC(1-100)", "series": ["interstitial O in a stack of SiO₂ on 4H-SiC(1-100), by its depth at interface 1, 4H-SiC(1-100) under SiO₂"], "model": "The clean cell has 265 atoms and is 12.3 × 10.1 Å in the plane. It repeats 13 Å of 4H-SiC and 12 Å of amorphous SiO₂, with no vacuum. In the plane the 4H-SiC has r²SCAN's lattice constant (a = 3.078 Å). The film is one small, fully bonded network of about 2.2 g/cm³, which stands in for the glass. Interface 1 has seven Si–O, four C–Si and three C–O bonds to the film. Interface 2 has seven Si–O, five C–Si and two C–O bonds to the film. The cell is one of 48 networks that were annealed by switching bonds under a model of springs, with four H atoms on chosen sorts of site. The learned potential PET-MAD relaxed the lowest, and r²SCAN chose among eight for a low energy, a clean gap, a small field in the channel and a usual density. The cell was aged until 47 anneals and pushes with PET-MAD proposed nothing that r²SCAN put 0.01 eV lower. r²SCAN then relaxed its atoms and its period. A real interface has many local structures, and this is only one.", "method": "Plane-wave PAW DFT in our DFT code, with waves that fade out about a cutoff of 510 eV and end at 561, the one k-point (¼, ¼, ¼) and 0.01 eV of Gaussian smearing. The meta-GGA r²SCAN and the screened hybrid HSE06 each relaxed all the atoms, at a fixed lattice. The learned potential PET-MAD, which knows no charge, relaxed 122 starts near this site and proposed 29 forms. Rough neutral single points, and then the relaxed states' orbitals, suggested which charges could be stable with the Fermi level between about -1.6 and 4.7 eV on HSE06's scale below. No charge past ±4 was tried, nor past ±2 in a cell that differs from the clean one only by an O atom or an added H. r²SCAN relaxed the likeliest forms, and some that were built by rule, with the charge +2, +1, 0, −1 or −2. In each charge that it held, it also relaxed any new form among the lowest two that another learned potential found from those forms and 32 or more distortions. That search had two rounds, whose starts and forms are counted together, repeats included. The second had more and other distortions, and handed up to twice as many forms to r²SCAN. HSE06 relaxed the lowest of them and further starts, with the charge +1, 0, −1 or −2. Each charge's lowest state was then solved again, in every functional, with a free spin and a search for lower electronic states. A charge counts only if it stays at the defect. Its periodic images are removed by this study's own solution of Komsa and Pasquarello's model, with a Gaussian charge and a fitted dipole between layers of calculated permittivity, lined up at the far atoms. As a check, HSE06 relaxed each state again in a cell of twice the area, without that search. A layer's band edges are calculated apart, in the same functional on a k-mesh, and lined up by the potential at its inner atoms. They are the bulk material's, and lack a thin layer's confinement, though a monolayer's are those of the lone sheet. A crystal's have r²SCAN's shift from spin–orbit coupling, which nothing else has, and a glass's lie in the tails of its bands. No energy has vibrations or temperature.", "known_errors": "Against 10 measured levels of dangling bonds at Si and SiC under SiO₂, HSE06 was 0.58 eV off on average (28% of the gap). That failed our check, as it did no better between like cases than predicting no change. On Si its +1/0 levels were on average 0.31 eV too low (28%), and its 0/−1 levels 0.13 eV too high (12%). On SiC those of a C adatom over a second-layer C, which may not be the measured centre, were 2.01 eV too high (62%). On the hollow site, which was tried afterwards, its +1/0 level was 0.43 eV too low (13%), and its 0/−1 level 0.92 eV too high (28%). Against 46 measured levels of main-group defects in bulk crystals, placed in the middle of such stacks' channels, HSE06 gave a value for 43, and was 0.13 eV off on average (7% of the gap). That missed our marks, but beat predicting no change between like cases. Against 24 measured levels of transition metals placed likewise, HSE06 was 0.18 eV off on average (13% of the gap). That passed our check. Against 9 measured levels in insulators, which are less surely assigned, HSE06 gave a value for 7, and was 0.54 eV off on average (8% of the insulator's calculated gap), mostly too low. That missed our marks, but beat predicting no change between like cases. Against 36 measured valence offsets at insulators, HSE06 was 0.73 eV off on average (36% of their size), mostly too low. That missed our marks, but beat predicting no change between like cases. HSE06's isotropic hyperfine couplings were a median of 22% from 9 measured ones. That missed our marks, but beat predicting no change between like cases. A 4×4 k-mesh moved r²SCAN's formation energies of seven defects by up to 0.03 eV (about 1%) in a stack on Si that is 12 Å wide, and a Si vacancy's by 0.18 eV (about 5%) in one of 11 Å. The search for forms had one round unless the method says two, and it can miss a lower one, above all in a glass. After one round, a harder search put some charge over 0.1 eV lower in r²SCAN in 18 of 70 random defects, by 0.55 eV on average (19% of those formation energies) and up to 1.3. After two, a third round did so in 8 of 50 others, by 0.47 eV on average (23% of those formation energies) and up to 1.0. A state with fewer than two unpaired electrons had our DFT code's light search for lower electronic states, and its standard one lowered none of 180 such states. In 139 defects, VASP's r²SCAN levels on the same structures differed by 0.02 eV on average (0.8% of the first layer's HSE06 gap).", "notes": ["In HSE06's charge −1 and −2 the defect's rebonding has left C123 short of a bond, about 4 Å away and 2.9 Å into the 4H-SiC from interface 1, 4H-SiC(1-100) under SiO₂. A carrier on such an atom counts as staying at the defect, but the place given and the model of the images don't follow it there. ", "The defect may have further levels in its own layer's wider gap, since a charge whose orbital lies in the bands of 4H-SiC can't be kept on it here."], "conventions": "Edges, levels and orbitals count from each functional's own valence edge of 4H-SiC, where that layer comes nearest to the defect. A formation energy has the Fermi level there, and exchanges atoms with O₂ molecules. Atoms keep their numbers in the clean stack. The near atoms' places count from the defect's centre, with z across the layers. Each is at its periodic image nearest that, so a bond may cross the cell's edge. An IAO charge is an atom's charge in our DFT code's intrinsic atomic orbitals. A distortion includes any shift of whole layers against each other, which so small a cell can exaggerate.", "band_edges_eV": {"HSE06": {"4H-SiC": {"valence": 0.0, "conduction": 3.13}, "amorphous SiO₂": {"valence": -2.17, "conduction": 5.3}}, "HISS": {"4H-SiC": {"valence": 0.0, "conduction": 3.67}, "amorphous SiO₂": {"valence": -2.5, "conduction": 6.04}}, "TASK": {"4H-SiC": {"valence": 0.0, "conduction": 2.96}, "amorphous SiO₂": {"valence": -1.98, "conduction": 6.52}}, "r²SCAN": {"4H-SiC": {"valence": 0.0, "conduction": 2.6}, "amorphous SiO₂": {"valence": -1.75, "conduction": 4.62}}, "G₀W₀ from HSE06, in the bulk crystal, on HSE06's scale, with no like correction to the defect's levels": {"known_error": "G₀W₀'s edges aren't shown to be better than the hybrids'. It has no vertex terms or vibrations, its gap of Si is 1.41 eV, or 26% over the 1.12 measured at room temperature, and a start from r²SCAN made seven crystals' gaps 6 to 15% narrower.", "4H-SiC": {"valence": -0.68, "conduction": 3.01}}}, "lowest held charges as the Fermi level rises through the gap of 4H-SiC": {"HSE06": ["0", "−1", "−2"], "HISS": ["0", "−1", "−2"], "TASK": ["0", "−1", "−2"], "r²SCAN": ["0", "−1", "−2"]}, "charge_transition_levels": [{"charges": "0/−1", "eV": {"HSE06": 1.88, "HISS": 2.04, "TASK": 1.4, "r²SCAN": 1.28}, "against 4H-SiC": {"in the gap": ["HSE06", "HISS", "TASK", "r²SCAN"]}, "in_HSE06": {"both_charges_can_be_the_lowest": true, "mass_weighted_distortion_angstrom_root_u": 4.4, "note": "The two charges differ in their bonds, so the distortion and any relaxation energy include that rebonding, which may have a barrier.", "from the edges of 4H-SiC, eV": {"over_valence": 1.88, "under_conduction": 1.25}, "from the edges of amorphous SiO₂, eV": {"over_valence": 4.05, "under_conduction": 3.42}, "at the fixed atoms of charge −1": {"vertical_level_eV": 1.03, "relaxation_energy_eV": 0.85}, "eV in a cell of twice the area": 2.01}}, {"charges": "−1/−2", "eV": {"HSE06": 2.3, "HISS": 2.81, "TASK": 2.0, "r²SCAN": 1.95}, "against 4H-SiC": {"in the gap": ["HSE06", "HISS", "TASK", "r²SCAN"]}, "in_HSE06": {"both_charges_can_be_the_lowest": true, "mass_weighted_distortion_angstrom_root_u": 5.1, "note": "The two charges differ in their bonds, so the distortion and any relaxation energy include that rebonding, which may have a barrier.", "from the edges of 4H-SiC, eV": {"over_valence": 2.3, "under_conduction": 0.83}, "from the edges of amorphous SiO₂, eV": {"over_valence": 4.47, "under_conduction": 3.0}, "at the fixed atoms of charge −1": {"vertical_level_eV": 3.31, "relaxation_energy_eV": 1.01}, "eV in a cell of twice the area": 2.35}}], "U = E(q+1) + E(q−1) − 2E(q), in eV, by q": {"−1": {"HSE06": 0.42, "HISS": 0.76, "TASK": 0.6, "r²SCAN": 0.66}}, "charge_states": [{"charge": "0", "formation_energy_eV": {"HSE06": 0.08, "HISS": 0.03, "r²SCAN": -0.17}, "in_HSE06": {"net_spin_moment_mu_B": 0, "atoms": [{"atom": "O266", "bonds_angstrom": {"Si173": 1.607, "Si137": 1.637}, "bond_angles_degrees": [143.7], "iao_charge": -0.91}, {"atom": "C123", "bonds_angstrom": {"C138": 1.743, "Si105": 1.868, "Si114": 1.869, "Si121": 2.144}, "bond_angles_degrees": [100.2, 101.0, 101.2, 101.5, 112.6, 139.8], "iao_charge": -0.77, "iao_charge_in_the_clean_stack": -1.05}, {"atom": "Si137", "bonds_angstrom": {"O266": 1.637, "C138": 1.811, "C160": 1.868, "C155": 1.952}, "bond_angles_degrees": [101.0, 101.4, 105.3, 110.2, 118.0, 119.7], "iao_charge": 1.32, "iao_charge_in_the_clean_stack": 1.06}, {"atom": "C138", "bonds_angstrom": {"C123": 1.743, "Si137": 1.811, "Si129": 1.988, "Si135": 2.0}, "bond_angles_degrees": [100.0, 100.2, 111.4, 113.5, 114.9, 117.6], "iao_charge": -0.77, "iao_charge_in_the_clean_stack": -1.09}, {"atom": "Si173", "bonds_angstrom": {"O231": 1.6, "O266": 1.607, "O249": 1.608, "O228": 1.615}, "bond_angles_degrees": [102.5, 105.4, 107.5, 108.9, 114.6, 118.2], "iao_charge": 1.81, "iao_charge_in_the_clean_stack": 1.66}], "new_bonds_angstrom": {"C123–C138": 1.74, "Si137–O266": 1.64, "Si173–O266": 1.61}, "broken_bonds_angstrom": {"C123–Si137": 2.73, "C138–Si173": 3.64}, "largest_move_of_a_host_atom_angstrom": {"within 5 Å": 1.19, "beyond": 0.43}, "included_correction_for_periodic_images_eV": 0.0, "near_atoms_angstrom": {"O266": [0.0, 0.0, 0.0], "Si173": [0.56, 1.41, 0.54], "Si137": [0.34, -1.26, -0.99], "O249": [2.13, 1.11, 0.72], "O231": [-0.23, 1.69, 1.9], "H161": [-1.59, -2.03, 0.17], "C138": [0.41, -0.44, -2.59], "C160": [-1.23, -2.27, -0.84], "O228": [0.38, 2.71, -0.4], "O233": [-0.68, -0.79, 2.88], "C155": [2.04, -2.2, -0.81], "Si135": [-1.14, 0.81, -2.84], "O210": [-3.14, 0.69, -0.63], "Si184": [-0.32, 0.76, 3.21], "O200": [2.72, -1.86, 0.44], "C150": [-2.74, 0.25, -1.97], "Si129": [1.92, 0.81, -2.92], "C123": [0.41, -1.82, -3.65], "Si114": [-1.16, -1.5, -4.62], "Si105": [1.95, -1.5, -4.66], "Si121": [0.41, -3.96, -3.55]}}, "change of HSE06's formation energy in a cell of twice the area, eV": -0.05, "higher_forms_without_the_electronic_search": {"r²SCAN": [{"eV_higher": 1.46, "net_spin_moment_mu_B": 0, "new_bonds_angstrom": {"Si181–O266": 1.66, "O235–O266": 1.48}, "broken_bonds_angstrom": {"Si181–O235": 2.55}}, {"eV_higher": 1.8, "net_spin_moment_mu_B": 0, "new_bonds_angstrom": {"Si184–O266": 1.66, "O235–O266": 1.46}, "broken_bonds_angstrom": {"Si184–O235": 2.64}}, {"eV_higher": 2.48, "net_spin_moment_mu_B": 0, "new_bonds_angstrom": {"Si173–O266": 1.62, "Si184–O266": 1.82}, "broken_bonds_angstrom": {"C138–Si173": 3.24}}, {"eV_higher": 2.8, "net_spin_moment_mu_B": 0, "new_bonds_angstrom": {"O200–O266": 1.46}}, {"eV_higher": 3.26, "net_spin_moment_mu_B": 0, "new_bonds_angstrom": {"Si173–O266": 1.76, "O249–O266": 1.51}}]}}, {"charge": "−1", "formation_energy_eV": {"HSE06": 1.96, "HISS": 2.07, "r²SCAN": 1.11}, "in_HSE06": {"net_spin_moment_mu_B": 1, "atoms": [{"atom": "O266", "bonds_angstrom": {"Si173": 1.614, "Si137": 1.68}, "bond_angles_degrees": [130.9], "iao_charge": -0.91}, {"atom": "C138", "bonds_angstrom": {"Si129": 1.818, "Si135": 1.825, "Si137": 1.825}, "bond_angles_degrees": [117.9, 118.2, 123.9], "iao_charge": -0.92, "iao_charge_in_the_clean_stack": -1.09}, {"atom": "C123", "bonds_angstrom": {"Si105": 1.825, "Si114": 1.831, "Si121": 1.837}, "bond_angles_degrees": [109.4, 111.9, 111.9], "iao_charge": -1.13, "iao_charge_in_the_clean_stack": -1.05}, {"atom": "Si137", "bonds_angstrom": {"O266": 1.68, "C138": 1.825, "C160": 1.875, "C155": 1.948}, "bond_angles_degrees": [91.0, 96.6, 111.1, 115.1, 115.9, 121.1], "iao_charge": 1.28, "iao_charge_in_the_clean_stack": 1.06}, {"atom": "Si173", "bonds_angstrom": {"O249": 1.611, "O231": 1.614, "O266": 1.614, "O228": 1.629}, "bond_angles_degrees": [102.5, 102.9, 104.2, 106.6, 113.8, 127.1], "iao_charge": 1.79, "iao_charge_in_the_clean_stack": 1.66}], "new_bonds_angstrom": {"Si137–O266": 1.68, "Si173–O266": 1.61}, "broken_bonds_angstrom": {"C123–Si137": 2.81, "C138–Si173": 2.94}, "largest_move_of_a_host_atom_angstrom": {"within 5 Å": 1.18, "beyond": 0.4}, "hirshfeld_spins": {"C138": 0.51, "C123": 0.1}, "hyperfine_couplings_MHz": [{"atom": "C138", "isotope": "C-13", "isotropic": 62.7, "principal_values": [1.4, 1.4, 185.4]}, {"atom": "C123", "isotope": "C-13", "isotropic": 62.6, "principal_values": [51.3, 51.7, 84.8]}, {"atom": "Si129", "isotope": "Si-29", "isotropic": 33.2, "principal_values": [32.3, 32.8, 34.5]}, {"atom": "Si135", "isotope": "Si-29", "isotropic": 31.1, "principal_values": [30.4, 30.7, 32.2]}], "localised_orbitals": [{"eV": 1.22, "spin": "up", "filling": 1.0, "share_on_the_near_atoms": 0.34, "largest_shares": {"C123": 0.33, "C138": 0.26}}, {"eV": 3.33, "spin": "down", "filling": 0.0, "share_on_the_near_atoms": 0.62, "largest_shares": {"C138": 0.45, "C123": 0.09}}], "included_correction_for_periodic_images_eV": 0.06, "near_atoms_angstrom": {"O266": [0.07, -0.19, 0.21], "Si173": [0.55, 1.32, 0.51], "Si137": [0.35, -1.2, -1.1], "C138": [0.42, 0.24, -2.23], "H161": [-1.52, -1.97, 0.09], "O249": [2.14, 1.15, 0.7], "O231": [-0.23, 1.68, 1.88], "O228": [0.32, 2.63, -0.43], "C160": [-1.21, -2.22, -0.93], "C155": [2.04, -2.16, -0.91], "O233": [-0.74, -0.77, 2.95], "Si135": [-1.16, 0.97, -2.79], "O200": [2.69, -1.8, 0.36], "O210": [-3.15, 0.69, -0.62], "Si184": [-0.35, 0.78, 3.19], "C150": [-2.74, 0.28, -1.97], "Si129": [1.96, 0.96, -2.88], "C123": [0.42, -2.22, -3.72], "Si114": [-1.09, -1.57, -4.54], "Si105": [1.9, -1.58, -4.59], "Si121": [0.42, -4.05, -3.63]}}, "change of HSE06's formation energy in a cell of twice the area, eV": 0.07, "higher_forms_without_the_electronic_search": {"r²SCAN": [{"eV_higher": 1.21, "net_spin_moment_mu_B": 1, "new_bonds_angstrom": {"Si173–O266": 1.63, "Si184–O266": 1.77}, "broken_bonds_angstrom": {"C138–Si173": 3.16}}, {"eV_higher": 1.91, "net_spin_moment_mu_B": 1, "new_bonds_angstrom": {"Si181–O266": 1.71, "Si184–O266": 1.76}}, {"eV_higher": 2.07, "net_spin_moment_mu_B": 1, "new_bonds_angstrom": {"Si184–O266": 1.66}}]}}, {"charge": "−2", "formation_energy_eV": {"HSE06": 4.26, "HISS": 4.87, "r²SCAN": 3.06}, "in_HSE06": {"net_spin_moment_mu_B": 0, "atoms": [{"atom": "O266", "bonds_angstrom": {"Si137": 1.642, "Si173": 1.712}, "bond_angles_degrees": [104.5], "iao_charge": -0.96}, {"atom": "C123", "bonds_angstrom": {"Si105": 1.807, "Si114": 1.814, "Si121": 1.819}, "bond_angles_degrees": [109.7, 112.2, 112.3], "iao_charge": -1.19, "iao_charge_in_the_clean_stack": -1.05}, {"atom": "Si137", "bonds_angstrom": {"O266": 1.642, "C138": 1.872, "C160": 1.882, "C155": 1.939}, "bond_angles_degrees": [89.1, 97.8, 104.0, 117.1, 118.2, 120.3], "iao_charge": 1.27, "iao_charge_in_the_clean_stack": 1.06}], "new_bonds_angstrom": {"Si137–O266": 1.64, "Si173–O266": 1.71}, "broken_bonds_angstrom": {"C123–Si137": 2.88}, "largest_move_of_a_host_atom_angstrom": {"within 5 Å": 0.82, "beyond": 0.25}, "included_correction_for_periodic_images_eV": 0.41, "near_atoms_angstrom": {"O266": [0.26, -0.52, 0.45], "Si173": [0.49, 1.14, 0.13], "Si137": [0.38, -1.24, -1.02], "C138": [0.41, 0.46, -1.81], "O231": [-0.41, 1.52, 1.51], "O249": [2.08, 1.15, 0.56], "H161": [-1.53, -1.99, 0.07], "C160": [-1.21, -2.24, -0.96], "O228": [0.37, 2.79, -0.39], "Si184": [-0.44, 0.74, 2.9], "Si135": [-1.12, 0.98, -2.69], "C155": [2.06, -2.2, -0.93], "O233": [-0.9, -0.82, 2.94], "O210": [-3.16, 0.67, -0.6], "O200": [2.71, -1.87, 0.34], "C150": [-2.74, 0.29, -1.96], "Si129": [1.9, 0.96, -2.78], "C123": [0.42, -2.23, -3.73], "Si114": [-1.08, -1.58, -4.52], "Si105": [1.88, -1.59, -4.57], "Si121": [0.42, -4.05, -3.64]}}, "change of HSE06's formation energy in a cell of twice the area, eV": 0.12, "higher_forms_without_the_electronic_search": {"r²SCAN": [{"eV_higher": 0.82, "net_spin_moment_mu_B": 0, "new_bonds_angstrom": {"Si137–O266": 1.62, "Si173–O266": 1.74}, "broken_bonds_angstrom": {"C123–Si137": 3.16}}, {"eV_higher": 1.02, "net_spin_moment_mu_B": 0, "new_bonds_angstrom": {"Si173–O266": 1.64, "Si184–O266": 1.74}, "broken_bonds_angstrom": {"C138–Si173": 2.95}}, {"eV_higher": 1.94, "net_spin_moment_mu_B": 0, "new_bonds_angstrom": {"Si165–O235": 1.88, "Si181–O266": 1.68, "Si184–O266": 1.69}}]}}], "to_add_to_HSE06's_formation_energies_eV": {"with O from amorphous SiO₂ that is in equilibrium with the element Si": 4.29}, "charges_tried_and_not_held": {"HSE06": {"+1": "a hole lay in the stack's own filled states, wholly or in part"}, "r²SCAN": {"+2": "a hole lay in the stack's own filled states, wholly or in part", "+1": "a hole lay in the stack's own filled states, wholly or in part"}}, "agreement_of_the_functionals": {"formation_energies_of_one_sign": "2 of 3"}, "run_times": ["r²SCAN relaxation in our DFT code (265 atoms): 40 s on 16 vCPUs (AMD EPYC).", "search of the defect's forms with the learned potential PET-MAD, 2 runs (266 atoms): 773 to 794 s each on 16 vCPUs (AMD EPYC).", "r²SCAN single point with a search for lower states in our DFT code (265 atoms): 95 s on 16 vCPUs (AMD EPYC).", "r²SCAN rough single points on the proposed forms in our DFT code, 8 runs (266 atoms): 59 to 116 s each on 16 vCPUs (AMD EPYC 9755, Intel Xeon 6975P-C).", "r²SCAN relaxation in our DFT code, 26 runs (265 to 266 atoms): 9 to 20 s each on one H100.", "relaxations with a learned potential, and not DFT, 6 runs (266 atoms): 9 to 16 s each on one shared H100.", "r²SCAN single point with a search for lower states in our DFT code, 3 runs (266 atoms): 11 to 12 s each on one H100.", "HSE06 relaxation in our DFT code (265 atoms): 244 s on 16 vCPUs (AMD EPYC).", "HSE06 single point with a search for lower states in our DFT code (265 atoms): 29 s on one H200.", "HSE06 relaxation in our DFT code, 8 runs (266 to 531 atoms): 14 to 50 s each on one H100.", "HSE06 single point with a search for lower states in our DFT code, 5 runs (266 atoms): 29 to 43 s each on one H100.", "HISS single point with a search for lower states in our DFT code, 4 runs (265 to 266 atoms): 43 to 60 s each on one H100.", "TASK single point with a search for lower states in our DFT code, 3 runs (266 atoms): 11 to 13 s each on one H100.", "TASK single point with a search for lower states in our DFT code (265 atoms): 78 s on 16 vCPUs (AMD EPYC)."]}